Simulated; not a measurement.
{"formula": "LiZrSe2", "space_group": "P-3m1", "property": "optical response and colour of a metal", "method": {"name": "r²SCAN", "program": "dft", "known_error": "In our tests on 21 metals, its reflectance near 633 nm missed the measured one by 4 percentage points in the median, but by 19 to 28 in copper, TiN and AuAl₂, and in an earlier test by 38 in VN."}, "notes": ["The spectrum is that of independent particles, without local fields or spin–orbit coupling. The free electrons' damping isn't calculated, but taken as 0.1 eV. The transitions between bands are smeared by 0.1 eV, and their lifetimes, which would smooth peaks and dips, are left out.", "A reflectance is a flat surface's at normal incidence, and the colour is that of its mirror reflection in daylight. They and ε are means over polarisations. The film is free-standing and has that mean ε, and the sunlight is AM1.5G. The sphere is far smaller than the wavelength, and a value for a range is a mean over photon energy. The dip is the lowest clear local minimum from 390 to 750 nm, and its place is only rough.", "The lowest plasmon is taken as the first energy at which ε₁ rises through zero with an ε₂ under 2, or under 5 if that zero is sharp. The strongest peak of energy loss can lie far higher.", "The remaining notes are on the crystal's structure and ground state.", "A real form can lie above another if it is made at high pressure or temperature. DFT can also misrank two forms, as r²SCAN puts rutile above anatase, and hcp Co above bcc."], "values": {"unscreened_plasma_energy_of_free_electrons_eV": 4.01, "least_unscreened_plasma_energy_over_polarisations_eV": 1.69, "polarisation_of_plasmon_and_onset": "across c", "lowest_plasmon_eV": 1.59, "interband_onset_eV": 0.58, "width_of_clear_window_above_plasmon_eV": 0.28, "reflectance_percent": {"450 nm": 23, "550 nm": 32, "633 nm": 22, "650 nm": 19}, "permittivity_at_633_nm": {"ε1": 7.3, "ε2": 1.6}, "dip_in_reflectance": {"wavelength_nm": 740, "reflectance_percent": 10}, "interband_ε2": {"0.5 eV": 0.32, "0.75 eV": 1.6, "1 eV": 1.4, "1.25 eV": 0.93, "1.5 eV": 0.65, "2 eV": 2.0, "3 eV": 2.9, "5 eV": 10}, "colour_CIELAB": {"L*": 62, "a*": -14, "b*": 9, "C*": 17}, "sunlight_absorbed_by_an_opaque_piece_percent": 62, "daylight_through_a_10_nm_film_percent": 55, "width_of_hyperbolic_range_eV": 0.89, "absorption_of_a_small_sphere_in_water_um2_per_um3": {"400 to 700 nm": 14, "700 to 1350 nm": 16}, "mean_interband_ε2_from_800_to_2500_nm": 1.1}, "structure": {"cell": {"a": 3.744, "c": 6.665}, "sites": [["Li", "1a", 0, 0, 0], ["Zr", "1b", 0, 0, 0.5], ["Se", "2d", "1/3", "2/3", 0.2495]], "relaxed_in": "r²SCAN", "starting_structure": "a calculated one from the Materials Project"}, "ground_state": {"method": "r²SCAN", "program": "dft", "energy_above_hull_meV_per_atom": 15, "magnetic_order": "none"}, "notes_on_the_results": {"notes": ["The free electrons' plasma energy is 4.01 eV (4.8 across c and 1.7 along c). The plasmon is given for light polarised across c, where the crystal conducts best. With the transitions between bands, the lowest plasmon lies at 1.59 eV, where that polarisation's ε₁ rises through zero and ε₂, with the free electrons' part, is 1.1. By axis, the lowest plasmons are: 1.59 eV across c and 0.56 eV along c.", "Up to 8 eV, the mean ε₂ of the transitions between bands has local peaks of 1.7 at 0.8 eV, 7.1 at 2.4 eV and 13 at 5.6 eV. For light polarised across c, the ε₂ of the transitions between bands first reaches 1 at 0.58 eV. It stays under 1 from the plasmon up to 1.87 eV, which is a clear window of 0.28 eV.", "At 633 nm, depending on the polarisation, it reflects 21% across c and 24% along c, a contrast of 4 points by the unrounded values.", "Between 0.5 and 5 eV, a small sphere of it in water absorbs with its most prominent peak at 1.40 eV, where its cross-section for each volume is 64 μm² per μm³ and ε is −3.3 + 1.5i for the polarisation that absorbs most. The sphere's plasmon needs ε₁ near −3.5 and a small ε₂.", "From 0.62 eV to 1.51 eV the crystal is hyperbolic: ε₁ is negative for one polarisation and positive for another, and in both larger in size than ε₂. The loss matters least at 0.97 eV, where ε is −16 + 4.1i across c and 5.5 + 1.4i along c. Its lower end is set by the positive ε₁, and just beyond it ε is 1.4 + 1.5i along c. Its upper end is set by the negative ε₁, and just beyond it ε is −1.1 + 1.2i across c.", "The remaining notes are on the crystal's structure and ground state.", "The crystal lies 15 meV per atom above another structure of this formula, one from Alexandria in space group P6_3/mmc."]}, "run_times": {"this_property": ["r²SCAN single point with independent-particle optics (4 atoms, 972 k-points, 29 empty bands): 3.6 min on 4 vCPUs (AMD EPYC)."]}}